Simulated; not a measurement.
{"formula": "Ta2VTe6", "space_group": "C2/m", "property": "orbital make-up of the electronic states", "method": {"name": "r²SCAN+rVV10, with Löwdin's projections of the states", "program": "our DFT code", "known_error": "In our tests on 61 crystals, our DFT code and VASP agreed within 0.05 eV on a centre and 1 point on a share nine times in ten, but another choice of orbitals often changes a share by 10 to 60% of itself, and typically moves a centre by 0.1 eV, or by 0.3 for an early metal's d and 0.7 for a metal's p."}, "notes": ["Our DFT code projects the states on free atoms' orbitals, made orthogonal by Löwdin's method, and our own script averages over energy, so counts and shares are approximate.", "A shell's centre is the mean energy of the middle 80% of its filled states, over all its element's atoms, and its marks are the means around their 10% and 90% points. Its count includes its share of the bonds, so a formally empty shell has one too.", "Energies are from the Fermi level, and states are counted down to −17 eV. A shell may have gaps between its marks, so its centre is a mean and needn't be a level. Weight in a distant band can pull a mark far out, and the centre too.", "Densities of states are of both spins, and are converged to about 5%, except beside narrow peaks and in dips. Those at the Fermi level are averaged over about 0.1 eV, so beside a steep edge they take in its tail.", "The rest of the states lies in shells that aren't named, such as most elements' outer s, or in no orbital, as between the atoms. Most metals' empty p shells aren't projected on, so their neighbours' counts and shares take in part of that weight.", "These states are calculated without spin–orbit coupling, which would split Ta 5d and Te 5p.", "The remaining notes are on the crystal's structure and ground state.", "r²SCAN+rVV10 can give a metal moments that are too large, or that the real one lacks, and can choose the wrong order."], "caution": "The crystal's structure or ground state is in some doubt; see the notes after the results.", "structure": {"cell": {"a": 14.99, "b": 3.727, "c": 9.431, "beta": 109.83}, "sites": [["Ta", "4i", 0.3489, 0, 0.7008], ["V", "2a", 0, 0, 0], ["Te", "4i", 0.0159, 0, 0.3028], ["Te", "4i", 0.3007, 0, 0.3724], ["Te", "4i", 0.3579, 0, 0.9858]], "relaxed_in": "r²SCAN+rVV10", "starting_structure": "a calculated one from the Open Quantum Materials Database"}, "values": {"filled_shells": {"Ta 5d": {"electrons_per_atom": 4.0, "centre_eV": -2.89, "lower_mark_eV": null, "upper_mark_eV": -0.7}, "V 3d": {"electrons_per_atom": 3.9, "centre_eV": -1.46, "lower_mark_eV": -3.8, "upper_mark_eV": -0.4}, "Te 5s": {"electrons_per_atom": 1.8, "centre_eV": -11.39, "lower_mark_eV": -12.3, "upper_mark_eV": -7.7}, "Te 5p": {"electrons_per_atom": 4.3, "centre_eV": -3.03, "lower_mark_eV": -5.0, "upper_mark_eV": -1.1}}, "states_at_the_fermi_level_per_eV_per_atom": 0.21, "mean_states_per_eV_per_atom_in_ranges_from_the_fermi_level": {"−1.5 to 0 eV": 0.57, "−0.3 to 0 eV": 0.37, "0 to 0.3 eV": 0.22, "0 to 1.5 eV": 0.55}, "shares_at_the_fermi_level_percent": {"Te 5p": 46, "Ta 5d": 38, "V 3d": 11, "Te 5s": 1, "the rest": 3}, "states_at_the_fermi_level_per_eV_per_atom_of_its_element": {"Ta 5d": 0.36, "V 3d": 0.21, "Te 5s": 0.005, "Te 5p": 0.15}}, "ground_state": {"method": "r²SCAN+rVV10", "program": "our DFT code", "energy_above_hull_meV_per_atom": 27, "magnetic_order": "antiferromagnetic"}, "notes_on_the_results": {"notes": ["Part of Ta 5d lies far down, among the s bands, which pull its lower mark down to −7.5 eV, so that isn't given as a value.", "Within 1.5 eV of the Fermi level the density of states, per eV and atom and averaged over about 0.1 eV, is highest (0.96) at +1.40 eV. Within 1.5 eV of the Fermi level it is lowest (0.19) at +0.05 eV.", "The remaining notes are on the crystal's structure and ground state.", "Against the structure on which the magnetic orders were first compared, the lowest one's relaxation strains the crystal by up to 1.2% and shifts atoms by up to 0.12 Å."]}, "run_times": {"this_property": ["Our DFT code, r²SCAN+rVV10 single point with density of states (18 atoms, 100 k-points, 720-point k-mesh for the density of states, spin-polarised): 3.1 min on 16 vCPUs (AMD EPYC)."]}}